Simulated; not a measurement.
{"formula": "HfPt6Cu", "space_group": "P4/mmm", "property": "optical response and colour of a metal", "method": {"name": "r²SCAN", "program": "dft", "known_error": "In our tests on 21 metals, its reflectance near 633 nm missed the measured one by 4 percentage points in the median, but by 19 to 28 in copper, TiN and AuAl₂, and in an earlier test by 38 in VN."}, "notes": ["The spectrum is that of independent particles, without local fields or spin–orbit coupling. The free electrons' damping isn't calculated, but taken as 0.1 eV. The transitions between bands are smeared by 0.1 eV, and their lifetimes, which would smooth peaks and dips, are left out.", "A reflectance is a flat surface's at normal incidence, and the colour is that of its mirror reflection in daylight. They and ε are means over polarisations. The film is free-standing and has that mean ε, and the sunlight is AM1.5G. The sphere is far smaller than the wavelength, and a value for a range is a mean over photon energy. The dip is the lowest clear local minimum from 390 to 750 nm, and its place is only rough.", "The lowest plasmon is taken as the first energy at which ε₁ rises through zero with an ε₂ under 2, or under 5 if that zero is sharp."], "structure": {"cell": {"a": 3.951, "c": 7.818}, "sites": [["Hf", "1a", 0, 0, 0], ["Pt", "1c", 0.5, 0.5, 0], ["Pt", "1d", 0.5, 0.5, 0.5], ["Pt", "4i", 0, 0.5, 0.2557], ["Cu", "1b", 0, 0, 0.5]], "relaxed_in": "r²SCAN", "starting_structure": "a calculated one from the Alexandria database"}, "values": {"unscreened_plasma_energy_of_free_electrons_eV": 5.13, "least_unscreened_plasma_energy_over_polarisations_eV": 4.62, "polarisation_of_plasmon_and_onset": "across c", "lowest_plasmon_eV": null, "interband_onset_eV": null, "reflectance_percent": {"450 nm": 64, "550 nm": 61, "633 nm": 55, "650 nm": 54}, "permittivity_at_633_nm": {"ε1": 8.0, "ε2": 27}, "dip_in_reflectance": {"wavelength_nm": 700, "reflectance_percent": 53}, "interband_ε2": {"0.5 eV": 45, "0.75 eV": 45, "1 eV": 41, "1.25 eV": 31, "1.5 eV": 25, "2 eV": 27, "3 eV": 17, "5 eV": 9.2}, "colour_CIELAB": {"L*": 82, "a*": -5, "b*": -3, "C*": 6}, "sunlight_absorbed_by_an_opaque_piece_percent": 37, "daylight_through_a_10_nm_film_percent": 12, "width_of_hyperbolic_range_eV": 0.0, "absorption_of_a_small_sphere_in_water_um2_per_um3": {"400 to 700 nm": 10, "700 to 1350 nm": 4.8}, "mean_interband_ε2_from_800_to_2500_nm": 37}, "ground_state": {"method": "r²SCAN", "program": "dft", "energy_above_hull_meV_per_atom": 0, "magnetic_order": "none"}, "notes_on_the_results": {"notes": ["The free electrons' plasma energy is 5.13 eV (5.4 across c and 4.6 along c). The plasmon is given for light polarised across c, where the crystal conducts best. That polarisation's ε₁ first rises through zero at 1.57 eV, but with an ε₂ of 24 that is too damped to count as a plasmon. That polarisation has no plasmon up to 24 eV.", "Up to 8 eV, the mean ε₂ of the transitions between bands has a local peak of 39 at 2.3 eV. For light polarised across c, the ε₂ of the transitions between bands is already over 1 at 0.3 eV, the lowest energy that is looked at, so no onset is given.", "The absorption of a small sphere of it in water has no strong, clear peak between 0.5 and 5 eV, but rises to 58 μm² per μm³ by 5 eV. The sphere's plasmon needs ε₁ near −3.5 and a small ε₂.", "From 7.52 eV to 7.74 eV, ε₁ is negative for one polarisation and positive for another, and that is the widest of several such stretches. But to count as hyperbolic it has to be larger in size than ε₂ in both, and no such range is 0.05 eV wide. Within that stretch it comes nearest at 7.64 eV, where ε is 0.08 + 4.4i across c and −0.48 + 4.4i along c."]}, "run_times": {"this_property": ["r²SCAN single point with independent-particle optics (8 atoms, 486 k-points, 151 bands, k·p interpolation between the k-points): 1.9 min on 4 vCPUs (AMD EPYC)."]}}